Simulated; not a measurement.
{"formula": "CuNb3O8", "space_group": "P2_1/c", "property": "relaxed structure and ground state", "method": {"name": "optB88-vdW", "program": "VASP 6.6.1", "in_general": "The crystal is relaxed with density functional theory in VASP, a plane-wave PAW code, using optB88-vdW, a nonlocal van der Waals functional, with spin. DFT starts from a learned potential's guess (PET-MAD or PET-OMat) where that lies near the starting structure, and from the starting structure too where the guess goes far. A few collinear magnetic orders are tried wherever a moment survives, and the relaxation keeps the starting symmetry unless such an order lowers it. All this is at 0 K, for perfectly ordered crystals, without zero-point energy, spin–orbit coupling or a Hubbard U. VASP gives the energies, forces and stresses, and our own optimiser moves the atoms and the cell, with the stress corrected for the finite cutoff."}, "values": {"volume_Å3_per_atom": 11.73, "density_g_per_cm3": 5.55, "formation_energy_eV_per_atom": -2.604, "band_gap_eV": 0.79, "least_direct_gap_eV": 0.87, "magnetic_order": "none"}, "structure": {"cell": {"a": 7.552, "b": 5.085, "c": 15.354, "beta": 107.2}, "sites": [["Cu", "4e", 0.2418, 0.2448, 0.0803], ["Nb", "4e", 0.0143, 0.7465, 0.1641], ["Nb", "4e", 0.247, 0.7505, 0.4234], ["Nb", "4e", 0.4926, 0.2397, 0.3326], ["O", "4e", 0.0039, 0.0708, 0.0985], ["O", "4e", 0.0849, 0.5803, 0.7845], ["O", "4e", 0.1473, 0.0745, 0.4531], ["O", "4e", 0.2349, 0.6061, 0.1555], ["O", "4e", 0.2777, 0.0775, 0.8452], ["O", "4e", 0.3516, 0.6045, 0.5383], ["O", "4e", 0.4165, 0.0739, 0.2181], ["O", "4e", 0.458, 0.5724, 0.8993]], "relaxed_in": "optB88-vdW", "starting_structure": "a calculated one from the Materials Project", "before_relaxation": {"space_group": "P2_1/c", "cell": {"a": 7.662, "b": 5.101, "c": 15.563, "beta": 107.17}, "sites": [["Cu", "4e", 0.2339, 0.2418, 0.0778], ["Nb", "4e", 0.0171, 0.7404, 0.1649], ["Nb", "4e", 0.2486, 0.7458, 0.4241], ["Nb", "4e", 0.492, 0.2355, 0.3327], ["O", "4e", 0.0027, 0.067, 0.0993], ["O", "4e", 0.0844, 0.585, 0.784], ["O", "4e", 0.1484, 0.0722, 0.4522], ["O", "4e", 0.2338, 0.5978, 0.1534], ["O", "4e", 0.2803, 0.0804, 0.8453], ["O", "4e", 0.348, 0.5996, 0.5389], ["O", "4e", 0.4165, 0.0695, 0.2192], ["O", "4e", 0.4578, 0.5749, 0.9]]}}, "notes_on_the_results": {"notes": ["Relaxed CuNb₃O₈: space group P2_1/c, 48 atoms in the primitive cell, 11.73 Å³ per atom, 5.55 g/cm³", "Neighbours: Cu has 6 O at 2.08 to 2.38 Å [CuO₆ octahedron, uneven bonds, angles 76 to 104°]. Nb1 has 6 O (5 at 1.85 to 2.07 and 1 at 2.35 Å) [NbO₆ octahedron, uneven bonds, angles 75 to 104°]. Nb2 and Nb3 have 6 O at 1.86 to 2.29 Å [NbO₆ octahedron, uneven bonds, angles 76 to 106°]. O1, O3 and O7 have 2 Nb at 1.88 to 2.07 Å and 1 Cu at 2.08 to 2.31 Å. O2 and O5 have 3 Nb at 1.93 to 2.35 Å. O4 and O6 have 2 Nb (1 at 1.85 to 1.86 and 1 at 2.12 to 2.13 Å) and 1 Cu at 2.14 to 2.18 Å. O8 has 2 Nb at 1.95 and 1.96 Å (136° apart) and 1 Cu at 2.38 Å. The shortest Nb–Nb distance is 3.24 Å and Cu–Nb 3.25 Å.", "Formation energy: −2.604 eV per atom, from fcc Cu (space group Fm-3m), bcc Nb (space group Im-3m) and O₂ molecules.", "Magnetism: no moments. No lower state came from starting with parallel or opposed spins.", "Band gap (optB88-vdW): 0.79 eV, indirect, from the zone-boundary point k = (0.5, 0.5, −0.5) to a point near k = (0, 0.26, 0). The least direct gap is 0.87 eV, at a point near k = (0, 0.35, 0). Here k is in the reciprocal axes of the conventional cell."]}, "run_times": {"this_calculation": ["The learned potential PET-MAD, first guess at the structure, which DFT may not use (48 atoms): 20 s on 4 vCPUs (Intel Xeon).", "VASP, optB88-vdW single point, 5 runs (48 atoms): from 8.0 min (18 k-points, light settings) to 14 min (48 k-points) on 32 vCPUs, summing to 54 min.", "The learned potential PET-OMat, finite-difference Hessian to precondition DFT's relaxation (48 atoms): 21 s on 4 vCPUs (AMD EPYC).", "VASP, optB88-vdW relaxation (48 atoms, 18 k-points, 7 steps): 29 min on 32 vCPUs (AMD EPYC).", "VASP, optB88-vdW single point with band energies (48 atoms, 36 k-points, bands at 162 k-points): 51 min on 32 vCPUs (AMD EPYC).", "Together these used 71 vCPU-hours."]}}